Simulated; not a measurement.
{"material": "Sc₅Sn₃ on GaSb(110)", "family": "metallic compounds on III–V and II–VI semiconductors", "design": {"semiconductor": "GaSb", "face": "(110)", "contact": "Sc5Sn3"}, "name": "Sc₅Sn₃ on GaSb(110)", "semiconductor": "GaSb", "semiconductor_face": "(110)", "contact": "Sc5Sn3", "contact_structure": "relaxed from COD 8104090", "contact_space_group": "P6_3/mcm", "spin": "none, so any magnetic order is left out", "terminating_element": null, "segregated_element": null, "method": "Periodic cells of alternating semiconductor and contact, each with two interfaces and its own orientation of the contact, which takes the strain. The learned potential PET-MAD chose each cell's endings and arrangement. Our DFT code then relaxed all but the semiconductor's middle in r²SCAN (PAW, 480 eV). A barrier joins r²SCAN's Fermi level to the bulk's HSE06 band edges through the electrostatic potential in that middle, with spin–orbit coupling in the valence edge. It and the interface energy are means of the cell's two interfaces. The interface energy is against the bulk semiconductor and the strained contact, whose strain energy is the learned potential's, at the chemical potentials given, which are in the middle of any range that is left free, and against the pure element for any added atoms. That with no reservoir has each cell at the potentials that favour it least, of those that the two crystals allow. A relaxation has settled once its forces are under 0.12 eV/Å and the next step promises under 0.03 eV, or once they are under 0.35 eV/Å and two steps have gained under 0.03 eV.", "check_against_measurements": {"summary": "This method failed its comparison with measurements on such contacts. Against 47 published barriers of cleanly laid contacts on III–V crystals, nearly all pure metals and two on an antimony-covered face, it was 0.30 eV off (root mean square), and 0.19 eV too low on average. The difference between two contacts on one crystal was 0.22 eV off, which is worse than the 0.17 eV of predicting none, though the difference between two semiconductors under one metal did beat that. These compounds, the ordered alloys and interface energies are unchecked. So these values are this method's, and aren't known to be a real contact's.", "properties": {}}, "notes": ["every interface is clean and at 0 K; the search lets the outer 3 to 4 Å of each crystal mix, which for a reactive metal can take up most or all of the contact, as that may be only 11 Å thick", "the search is short and can miss the lowest arrangement, and the barriers have no image lowering or band bending", "the k-mesh is shifted to leave out the zone's centre, so states at a band's very edge aren't sampled; a negative barrier means that the Fermi level lies in the band, and its size is rough", "VASP supplied the band edges' small steps from the k-mesh to the true extrema, and the spin–orbit shift"], "caution": "Some of these results are doubtful; see the notes after them.", "electron_barrier_eV": 0.22, "hole_barrier_eV": 0.32, "hse06_band_gap_eV": 0.54, "interface_energy_J_per_m2": -0.32, "interface_energy_with_no_reservoir_J_per_m2": 0.57, "values_are": "means over the cells", "cells_without_a_result": 0, "barrier_standard_error_eV": 0.14, "barrier_standard_error_is": "from the 0.14 eV by which such a contact's cells usually scatter", "chemical_potentials_against_the_elements_eV": {"Ga": -0.23, "Sb": -0.23, "Sc": -0.66, "Sn": -1.1}, "cells": [{"contact_face": "(10-10)", "contact_strains_percent": [2.9, 0.6], "area_angstrom2": 53.2, "formula": "Ga25Sb25Sc29Sn12", "electron_barrier_eV": 0.22, "hole_barrier_eV": 0.32, "interface_energy_J_per_m2": -0.32, "rough_electron_barriers_at_the_semiconductors_upper_and_lower_faces_from_the_field_in_its_middle_eV": [0.28, 0.15], "depth_of_the_deepest_atom_whose_bonding_differs_from_the_bulks_angstrom": 4.4, "k_mesh": [4, 4, 1], "largest_force_eV_per_angstrom": 0.045, "relaxation_settled": true, "thickest_mixed_layer_angstrom": 3.0, "contact_atoms": 41, "contact_atoms_over_3.6_angstrom_from_the_semiconductors": 26, "structure_from_the_learned_potential": {"lattice_angstrom": [[0.0, 6.132, 0.0], [-8.672, 0.0, 0.0], [2.456, 0.724, 44.337]], "species": ["Sc", "Sn", "Sn", "Sc", "Sc", "Sc", "Sc", "Sc", "Ga", "Sb", "Sb", "Ga", "Sb", "Sc", "Sc", "Ga", "Sb", "Sb", "Ga", "Ga", "Sb", "Sb", "Ga", "Ga", "Sb", "Sb", "Ga", "Ga", "Sb", "Sb", "Ga", "Ga", "Sb", "Sb", "Ga", "Ga", "Sb", "Sb", "Ga", "Ga", "Sb", "Sb", "Ga", "Ga", "Sb", "Sb", "Ga", "Ga", "Ga", "Ga", "Sb", "Sb", "Sb", "Ga", "Sb", "Sc", "Ga", "Sb", "Ga", "Sc", "Sc", "Sb", "Ga", "Sc", "Sc", "Sc", "Sc", "Sn", "Sn", "Sn", "Sn", "Sc", "Sc", "Sc", "Sc", "Sc", "Sn", "Sn", "Sc", "Sc", "Sc", "Sc", "Sc", "Sn", "Sn", "Sn", "Sn", "Sc", "Sc", "Sc", "Sc"], "cartesian_positions_angstrom": [[-6.82, 2.578, -14.966], [-8.066, 5.645, -14.938], [-1.357, 2.627, -14.904], [-2.608, 5.637, -14.906], [-5.624, 5.606, -13.2], [-3.619, 2.592, -13.005], [-0.417, 1.083, -12.548], [-0.293, 4.154, -12.463], [-2.949, 5.842, -12.241], [-6.422, 2.502, -12.198], [-7.226, 5.763, -10.729], [-1.521, 2.667, -10.281], [-3.85, 4.18, -10.222], [-4.736, 1.194, -9.995], [-1.409, 5.788, -9.824], [-8.288, 3.879, -8.983], [-6.754, 1.964, -7.835], [-2.308, 1.506, -7.764], [-4.566, 5.856, -7.763], [-8.578, 6.135, -7.535], [-4.336, 4.599, -5.42], [0.0, 4.599, -5.42], [-2.168, 3.066, -5.42], [-6.504, 3.066, -5.42], [-2.168, 1.533, -3.252], [-6.504, 1.533, -3.252], [0.0, 0.0, -3.252], [-4.336, 0.0, -3.252], [0.0, 4.599, -1.084], [-4.336, 4.599, -1.084], [-6.504, 3.066, -1.084], [-2.168, 3.066, -1.084], [-6.504, 1.533, 1.084], [-2.168, 1.533, 1.084], [-4.336, 0.0, 1.084], [0.0, 0.0, 1.084], [-4.336, 4.599, 3.252], [0.0, 4.599, 3.252], [-2.168, 3.066, 3.252], [-6.504, 3.066, 3.252], [-2.168, 1.533, 5.42], [-6.504, 1.533, 5.42], [0.0, 0.0, 5.42], [-4.336, 0.0, 5.42], [0.004, 4.608, 7.608], [-4.346, 4.592, 7.586], [-6.512, 3.046, 7.606], [-2.168, 3.095, 7.561], [-8.673, 6.191, 9.748], [-4.375, 6.172, 9.723], [-2.178, 1.57, 9.714], [-6.515, 1.597, 9.833], [-4.256, 4.705, 12.038], [-1.964, 3.214, 11.786], [-8.622, 4.965, 12.103], [-6.591, 2.916, 12.386], [-4.637, 0.949, 13.336], [-2.086, 1.82, 14.125], [-2.23, 4.989, 14.232], [-4.522, 3.388, 14.896], [0.224, 6.275, 14.827], [-7.462, 3.221, 15.129], [-5.717, 6.347, 15.41], [-3.324, 6.422, 16.608], [-1.26, 3.361, 16.627], [-6.59, 4.851, 17.435], [-6.578, 1.758, 17.502], [-3.956, 3.321, 17.783], [-0.578, 6.38, 17.735], [-4.854, 6.37, 19.376], [0.347, 3.322, 19.354], [-2.248, 4.854, 19.763], [-2.245, 1.782, 19.739], [-5.591, 3.318, 20.473], [-7.597, 6.375, 20.472], [-4.47, 6.38, 22.207], [-1.294, 6.386, 22.185], [-3.214, 3.312, 22.184], [-0.036, 3.312, 22.197], [-7.597, 6.379, 23.908], [-5.583, 3.313, 23.912], [-2.251, 1.784, 24.594], [-2.249, 4.852, 24.596], [-4.882, 6.384, 25.045], [0.371, 3.311, 25.048], [-0.544, 6.386, 26.568], [-3.957, 3.319, 26.546], [-6.601, 4.849, 26.998], [-6.594, 1.785, 27.022], [-1.253, 3.313, 27.711], [-3.262, 6.383, 27.675]]}, "structure_relaxed_in_r2scan": {"lattice_angstrom": [[0.0, 6.132, 0.0], [-8.672, 0.0, 0.0], [2.484, 0.72, 44.324]], "species": ["Sc", "Sn", "Sn", "Sc", "Sc", "Sc", "Sc", "Sc", "Ga", "Sb", "Sb", "Ga", "Sb", "Sc", "Sc", "Ga", "Sb", "Sb", "Ga", "Ga", "Sb", "Sb", "Ga", "Ga", "Sb", "Sb", "Ga", "Ga", "Sb", "Sb", "Ga", "Ga", "Sb", "Sb", "Ga", "Ga", "Sb", "Sb", "Ga", "Ga", "Sb", "Sb", "Ga", "Ga", "Sb", "Sb", "Ga", "Ga", "Ga", "Ga", "Sb", "Sb", "Sb", "Ga", "Sb", "Sc", "Ga", "Sb", "Ga", "Sc", "Sc", "Sb", "Ga", "Sc", "Sc", "Sc", "Sc", "Sn", "Sn", "Sn", "Sn", "Sc", "Sc", "Sc", "Sc", "Sc", "Sn", "Sn", "Sc", "Sc", "Sc", "Sc", "Sc", "Sn", "Sn", "Sn", "Sn", "Sc", "Sc", "Sc", "Sc"], "cartesian_positions_angstrom": [[-6.829, 2.598, -14.959], [-8.113, 5.633, -14.918], [-1.351, 2.636, -14.887], [-2.654, 5.661, -14.892], [-5.634, 5.643, -13.216], [-3.637, 2.63, -13.01], [-0.422, 1.079, -12.551], [-0.315, 4.163, -12.437], [-2.964, 5.852, -12.205], [-6.464, 2.518, -12.178], [-7.244, 5.779, -10.71], [-1.534, 2.599, -10.298], [-3.82, 4.163, -10.195], [-4.744, 1.205, -10.007], [-1.383, 5.747, -9.832], [-8.313, 3.871, -8.951], [-6.726, 1.996, -7.856], [-2.284, 1.491, -7.76], [-4.549, 5.825, -7.781], [-8.555, 6.145, -7.539], [-4.336, 4.599, -5.42], [0.0, 4.599, -5.42], [-2.168, 3.066, -5.42], [-6.504, 3.066, -5.42], [-2.168, 1.533, -3.252], [-6.504, 1.533, -3.252], [0.0, 0.0, -3.252], [-4.336, 0.0, -3.252], [0.0, 4.599, -1.084], [-4.336, 4.599, -1.084], [-6.504, 3.066, -1.084], [-2.168, 3.066, -1.084], [-6.504, 1.533, 1.084], [-2.168, 1.533, 1.084], [-4.336, 0.0, 1.084], [0.0, 0.0, 1.084], [-4.336, 4.599, 3.252], [0.0, 4.599, 3.252], [-2.168, 3.066, 3.252], [-6.504, 3.066, 3.252], [-2.168, 1.533, 5.42], [-6.504, 1.533, 5.42], [0.0, 0.0, 5.42], [-4.336, 0.0, 5.42], [-0.002, 4.608, 7.608], [-4.345, 4.597, 7.581], [-6.51, 3.058, 7.596], [-2.172, 3.088, 7.568], [-8.68, 6.174, 9.763], [-4.38, 6.164, 9.73], [-2.185, 1.564, 9.732], [-6.523, 1.585, 9.796], [-4.312, 4.7, 12.029], [-2.002, 3.241, 11.801], [-8.603, 4.94, 12.115], [-6.589, 2.846, 12.388], [-4.622, 0.949, 13.349], [-2.094, 1.834, 14.162], [-2.198, 4.986, 14.292], [-4.547, 3.418, 14.932], [0.241, 6.267, 14.879], [-7.473, 3.212, 15.126], [-5.686, 6.359, 15.426], [-3.31, 6.435, 16.644], [-1.259, 3.36, 16.652], [-6.602, 4.852, 17.414], [-6.575, 1.764, 17.492], [-3.954, 3.341, 17.806], [-0.562, 6.38, 17.749], [-4.837, 6.372, 19.355], [0.344, 3.332, 19.337], [-2.256, 4.853, 19.772], [-2.248, 1.788, 19.726], [-5.574, 3.327, 20.463], [-7.588, 6.376, 20.464], [-4.477, 6.384, 22.205], [-1.308, 6.389, 22.181], [-3.186, 3.306, 22.185], [-0.026, 3.314, 22.195], [-7.587, 6.385, 23.904], [-5.586, 3.315, 23.897], [-2.247, 1.783, 24.6], [-2.247, 4.849, 24.591], [-4.868, 6.387, 25.052], [0.363, 3.307, 25.062], [-0.528, 6.386, 26.561], [-3.972, 3.322, 26.534], [-6.598, 4.848, 26.99], [-6.583, 1.787, 27.032], [-1.259, 3.318, 27.723], [-3.258, 6.383, 27.676]]}}], "notes_on_the_results": {"notes": ["at electron barriers under 0.20 eV the Fermi level is inside r²SCAN's own conduction band, whose electrons may hold the barrier up", "in its cell the two crystals have mixed, so the interface isn't abrupt: the barrier there is that of the mixed layer found, and not of the contact's own crystal and face, and the interface energy includes the heat of that reaction, as far as this thin cell and short search let it go", "the search could add or remove atoms at the chemical potentials given, as if from a reservoir, and the interface energy includes what that gained; had the two crystals been their only source, with pure elements left over, the same cells would give 0.57 J/m², or less if those elements reacted in turn", "the calculated gap is 0.2 to 0.4 eV narrower than the measured one"]}, "run_times": ["structure search with the learned potential PET-MAD (91 atoms): 589 s on 16 vCPUs (AMD EPYC).", "r²SCAN relaxation in our DFT code (91 atoms): 104 s on 16 vCPUs (AMD EPYC).", "r²SCAN single point in our DFT code (91 atoms): 610 s on 16 vCPUs (Intel Xeon)."]}